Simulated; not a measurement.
{"formula": "Zn2In2S5", "space_group": "P6_3mc", "property": "Seebeck coefficient against doping and temperature", "of": {"carriers": "holes"}, "method": {"name": "Boltzmann equation at a constant relaxation time, on r²SCAN's bands with spin–orbit coupling and without rVV10", "program": "The DFT code and BoltzTraP2 26.3.1", "known_error": "In our tests on 18 doped crystals with gaps under 1 eV in r²SCAN, it missed 76 measured coefficients by 24 μV/K in the median, and nine in ten by under 100. Our checks add no k-points between the lines that a note describes, so a value can occasionally be off by several times what they show, above all where many bands cross near an edge, as in a supercell."}, "notes": ["The undoped values hang on the gap, and the coefficient above all on the assumption that electrons and holes have the same relaxation time. At 300 K they hold only for a perfect crystal, since a real one's defects can outnumber so few carriers.", "Each mass is that of one parabolic band with as many holes and the same conductivity or Seebeck coefficient. Those are of the holes alone, and count the undoped crystal's own among them.", "While one sign of carrier conducts, the coefficient depends on how the relaxation time changes with energy, and not on its length. The second set of values has scattering in proportion to the density of states, which in doped crystals missed measurements by more, nearly always falling short, and sometimes had the wrong sign.", "The highest power factor is sought among the dopings of 10¹⁷ to 10²¹ per cm³ that give the coefficient the carriers' own sign, and leave the Fermi level within 0.5 eV of the gap.", "Doping only moves the Fermi level in the static crystal's bands, which is crude at 10²¹ per cm³. Phonon drag and polarons are left out, and whether the crystal can be so doped or so heated isn't calculated."], "caution": "Some of these results are doubtful; see the notes after them.", "values": {"net_doping_per_cm3": [1e+18, 1e+19, 1e+20, 1e+21], "seebeck_coefficient_microvolt_per_K": {"300 K": [548, 352, 168, 9], "600 K": [31, 395, 220, 24], "900 K": [null, 154, 242, 51]}, "seebeck_coefficient_with_scattering_by_density_of_states_microvolt_per_K": {"300 K": [505, 321, 160, -12], "600 K": [-332, 149, 213, -9], "900 K": [-215, -205, 180, 9]}, "seebeck_coefficient_by_axis_microvolt_per_K": {"a": {"300 K": [548, 352, 168, 9], "600 K": [141, 403, 220, 23], "900 K": [-24, 219, 243, 50]}, "c": {"300 K": [null, null, null, null], "600 K": [-435, null, null, null], "900 K": [null, null, null, null]}}, "conductivity_over_relaxation_time_1e18_per_ohm_m_s": {"300 K": [0.028, 0.28, 2.8, 27], "600 K": [0.09, 0.3, 3.0, 25], "900 K": [0.54, 0.52, 2.9, 22]}, "conductivity_over_relaxation_time_by_axis_1e18_per_ohm_m_s": {"a": {"300 K": [0.042, 0.42, 4.2, 41], "600 K": [0.11, 0.45, 4.5, 37], "900 K": [0.62, 0.7, 4.4, 33]}, "c": {"300 K": [null, null, null, null], "600 K": [0.052, null, null, null], "900 K": [null, null, null, null]}}, "undoped_seebeck_coefficient_microvolt_per_K": {"300 K": -418, "600 K": -186, "900 K": null}, "undoped_seebeck_coefficient_with_scattering_by_density_of_states_microvolt_per_K": {"300 K": -622, "600 K": -313, "900 K": -211}, "undoped_seebeck_coefficient_by_axis_microvolt_per_K": {"a": {"300 K": -299, "600 K": -108, "900 K": -55}, "c": {"300 K": -694, "600 K": -384, "900 K": null}}, "undoped_conductivity_over_relaxation_time_1e18_per_ohm_m_s": {"300 K": 0.0012, "600 K": 0.11, "900 K": 0.57}, "undoped_conductivity_over_relaxation_time_by_axis_1e18_per_ohm_m_s": {"a": {"300 K": 0.0013, "600 K": 0.12, "900 K": 0.64}, "c": {"300 K": 0.0011, "600 K": 0.094, "900 K": null}}, "undoped_carriers_of_each_sign_per_cm3": {"300 K": 7300000000000000.0, "600 K": 7.6e+17, "900 K": 4.6e+18}, "fermi_level_below_the_valence_band_top_eV": {"300 K": [-0.1, -0.04, 0.04, 0.32], "600 K": [-0.23, -0.13, 0.0, 0.31], "900 K": [-0.29, -0.22, -0.04, 0.27]}, "conductivity_mass_in_electron_masses": {"300 K": [1.0, 1.0, 1.0, 1.0], "600 K": [0.96, 0.95, 0.94, 1.1], "900 K": [0.97, 0.97, 0.97, 1.3]}, "seebeck_mass_in_electron_masses": {"300 K": [1.5, 1.5, 1.6, null], "600 K": [1.3, 1.3, 1.2, 0.39], "900 K": [null, 1.1, 1.0, 0.57]}, "highest_power_factor_over_relaxation_time_1e10_W_per_m_K2_s": {"300 K": 8.1, "600 K": 16, "900 K": null}, "doping_at_that_power_factor_per_cm3": {"300 K": 1e+20, "600 K": 2e+20, "900 K": null}, "seebeck_coefficient_at_that_power_factor_microvolt_per_K": {"300 K": 147, "600 K": 170, "900 K": null}, "gap_of_these_bands_eV": 0.37}, "structure": {"cell": {"a": 3.864, "c": 30.315}, "sites": [["Zn", "2b", "1/3", "2/3", 0], ["Zn", "2b", "1/3", "2/3", 0.2538], ["In", "2a", 0, 0, 0.3763], ["In", "2b", "1/3", "2/3", 0.6433], ["S", "2b", "1/3", "2/3", 0.1096], ["S", "2b", "1/3", "2/3", 0.3273], ["S", "2b", "1/3", "2/3", 0.5207], ["S", "2b", "1/3", "2/3", 0.7255], ["S", "2b", "1/3", "2/3", 0.919]], "relaxed_in": "r²SCAN+rVV10", "starting_structure": "a calculated one from the Materials Project"}, "ground_state": {"method": "r²SCAN+rVV10", "program": "dft", "energy_above_hull_meV_per_atom": 85, "magnetic_order": "none"}, "notes_on_the_results": {"notes": ["The undoped crystal's own electrons and holes change the coefficient by 10 μV/K or more up to 10¹⁹ per cm³ at 600 K and up to 10¹⁹ at 900 K, and the second set's often at heavier doping and lower temperature too. Those values, of which some even have their sign reversed, hang on the gap, and on giving electrons and holes the same relaxation time. r²SCAN usually makes a gap too narrow. HSE06 gives these bands a gap of 0.85 eV.", "The bands have a gap of 0.37 eV, against a gap of 0.39 eV without spin–orbit coupling.", "The sums count the calculated bands' states within 1.2 eV of the band edges, with BoltzTraP2's limit on the Fermi function's argument (fd._FD_XMAX) set to 60. For the second set, our script finds the mean squared velocity at each energy in bins of 0.005 meV, on up to eight randomly shifted k-meshes.", "BoltzTraP2 interpolated the bands from 144 k-points that symmetry leaves distinct, and misses further points near the edges by about 2 meV. The crystal's lattice planes lie up to 30.3 Å apart, so each k-point near a band edge was put on a line of 16 across the zone, at right angles to those planes. As a check, the sums were repeated with lines of half as many, and with a Fourier series that is smoother from one line to the next, each time with other random shifts. That changes the given tables of Seebeck coefficients and conductivities by 5% or less, with a coefficient's size taken as at least 86 μV/K and at most 500. Any that it changes by over 5%, or doesn't give, is null, as is an axis's coefficient wherever its conductivity is. So is any mass or power factor that rests on one, or itself changes by over 10%, or whose best doping isn't settled. A Seebeck mass is also null where the coefficient is under 10 μV/K in size.", "The values without an axis are for grains of all orientations side by side. It can conduct under 5% as well along c as it does at best, so the coefficient there is of little use, and a few carriers of the other sign can set it.", "The remaining notes are on the crystal's structure and ground state.", "In r²SCAN+rVV10, a gap as narrow as this crystal's is often half the real one, or less."]}, "run_times": {"this_property": ["r²SCAN single point, 2 runs (18 atoms): 9 s (36 k-points) and 31 s (200 k-points) on 4 vCPUs (AMD EPYC).", "r²SCAN single point with band energies (18 atoms, 64 k-points, bands at 52 k-points): 15 s on 16 vCPUs (AMD EPYC).", "r²SCAN single point with band energies (18 atoms, 64 k-points, bands at 3 k-points): 18 s on 4 vCPUs (AMD EPYC).", "r²SCAN+SOC single point with band energies, 3 runs (18 atoms, 64 k-points): from 18 s (bands at 6 k-points) to 40 s (bands at 28 k-points) on 16 vCPUs, summing to 91 s.", "r²SCAN+SOC single point with band energies (18 atoms, 64 k-points, bands at 112 k-points): 2.6 min on 16 vCPUs (Intel Xeon).", "BoltzTraP2, band interpolation and Boltzmann transport, 3 runs (18 atoms, 20 bands): from 13 s (80 irreducible k-points) to 62 s (144 irreducible k-points) on 4 vCPUs (AMD EPYC), summing to 2.1 min.", "Together these used 82 vCPU-minutes."]}}